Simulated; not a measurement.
{"formula": "Ag3Al4", "space_group": "R-3m", "property": "Bader charges", "method": {"name": "r²SCAN, with Bader's analysis of the density", "program": "our DFT code", "known_error": "In our tests on over 100 crystals, our DFT code's and VASP's mean charges of an element differed by 0.01 e in the median, and by about 0.3 e at most, in perchlorates, where our DFT code's match a calculation with all the electrons."}, "notes": ["Sites are numbered by element in the order of the structure's list, and are given only where an element's atoms differ by 0.05 e or more.", "A Bader charge is not an oxidation state: in a salt it's usually smaller, and in an alloy it also counts how the atoms share the space.", "Our own script averages the atoms' charges, and gives any maximum of the density on a bond between two like atoms of a non-metal or metalloid to those atoms.", "Electrons between the atoms, as in an electride, count as an atom's unless the density has a maximum there."], "values": {"mean_charges_e": {"Ag": -0.58, "Al": 0.43}, "charges_of_unlike_sites_e": {"Ag1": -0.83, "Ag2": -0.45}, "mean_basin_volumes_Å3": {"Ag": 19.3, "Al": 14.3}}, "structure": {"cell": {"a": 2.934, "c": 46.369}, "sites": [["Ag", "3a", 0, 0, 0], ["Ag", "6c", 0, 0, 0.1411], ["Al", "6c", 0, 0, 0.2862], ["Al", "6c", 0, 0, 0.4282]], "relaxed_in": "r²SCAN", "starting_structure": "a calculated one from the Alexandria database"}, "ground_state": {"method": "r²SCAN", "program": "our DFT code", "energy_above_hull_meV_per_atom": 14, "magnetic_order": "none"}, "run_times": {"this_property": ["Our DFT code, r²SCAN single point with Bader charges (7 atoms, 968 k-points): 21 s on 4 vCPUs (AMD EPYC)."]}}